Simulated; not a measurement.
{"material": "amorphous Ti₀.₆Zr₀.₄O₁.₂₂N₀.₅₂ on 4H-SiC", "family": "amorphous insulators on GaN and silicon carbide", "design": {"channel": "4H-SiC", "host": "Ti", "guest": "Zr", "share": 0.4, "nitrogen": 0.3}, "what": "one periodic stack of amorphous Ti₀.₆Zr₀.₄O₁.₂₂N₀.₅₂ and 4H-SiC(0001), with two interfaces", "formula": "Ti22Zr15C120H24N22O53Si120", "method": "Quenched from the melt with the learned potential PET-MAD, and partly relaxed in r²SCAN with the channel's inner planes held. The barriers use this stack's line-up, HSE06 edges for the channel, and dielectric-dependent PBE0 edges for the vibrating glass. The channel is two mirrored halves, whose backs are capped with hydrogen and face each other across a gap.", "check_against_measurements": {"summary": "Barriers for holes were compared with 18 photoemission values from three groups, mostly of simple oxides on GaN. A change of insulator within one group's values was 0.63 eV off, against 1.03 eV for predicting no change, but among the metal oxides alone it was hardly better than predicting no change. Barriers for electrons failed the same check (1.6 eV off, no better than no change), and oxynitrides, the interface's own dipole and the other properties are unchecked.", "properties": {"barrier for holes": {"bar": "missed, with an error in a change of 0.63 eV, where 0.5 was allowed and predicting no change gives 1.03", "least_change_taken_as_resolved": "0.65 eV"}}, "failed": {"barrier for electrons": "an error in a change of 1.63 eV, against a bar of 0.50 and 1.60 for predicting no change"}}, "known_limit": "Against 12 measured cases on GaN and SiC, ten of this method's conduction edges were within about 0.8 eV, as often high as low. MgO's was about 3 eV too low, and that of an oxide of Al and Ti 1.5 eV too high. So a change in the barrier for electrons between insulators was no better than predicting none.", "caveats": ["By our own rule, a cell is partly crystallised if its cations' strongest Bragg peak is over half a perfect crystal's. Glassy ones have 0.15 to 0.4 of it, and some lie between.", "The hybrid's gaps of these glasses can miss those of real films by about 2 eV either way. Silica's is 9.9 eV against a measured 8.9 (Afanas'ev and Stesmans, 2000), and MgO's barriers on GaN are 2.3 eV for holes and 0.1 for electrons, against a measured 1.2 and 2.8 (Supardan and colleagues, 2019)."], "quench_ps": 13.8, "partly_crystallised": false, "strongest_bragg_peak_of_the_cations": 0.379, "barriers_ev": {"electrons": -0.79, "holes": 0.913}, "r2scan_gap_at_one_k_point_ev": 1.84, "largest_force_left_ev_angstrom": 0.086, "structure_from_learned_potential": {"lattice_angstrom": [[9.228, 5.328, 0.0], [-9.228, 5.328, 0.0], [0.0, 0.0, 43.296]], "sites_fractional": [["Si", 0.9981, 0.5053, 0.6338], ["Si", 0.1676, 0.839, 0.6323], ["Si", 0.0008, 0.004, 0.634], ["Si", 0.1652, 0.3349, 0.635], ["Si", 0.3306, 0.6716, 0.6326], ["Si", 0.3341, 0.173, 0.6337], ["Si", 0.5006, 0.5067, 0.6327], ["Si", 0.6688, 0.8398, 0.6319], ["Si", 0.4996, 0.0069, 0.6327], ["Si", 0.6654, 0.3377, 0.6328], ["Si", 0.833, 0.6711, 0.6327], ["Si", 0.8348, 0.1733, 0.6337], ["C", 0.1645, 0.6699, 0.6182], ["C", 0.334, 0.0057, 0.6184], ["C", 0.1661, 0.1699, 0.6192], ["C", 0.3311, 0.5032, 0.6189], ["C", 0.4999, 0.8382, 0.619], ["C", 0.5002, 0.3386, 0.6184], ["C", 0.6679, 0.6725, 0.6181], ["C", 0.8357, 0.0062, 0.6186], ["C", 0.6674, 0.1715, 0.6184], ["C", 0.8326, 0.504, 0.6187], ["C", 0.9995, 0.8374, 0.6187], ["C", 0.0009, 0.339, 0.6195], ["Si", 0.166, 0.6666, 0.5748], ["Si", 0.3336, 0.0012, 0.5749], ["Si", 0.1664, 0.1672, 0.5754], ["Si", 0.3323, 0.5, 0.5752], ["Si", 0.4999, 0.8341, 0.5749], ["Si", 0.4997, 0.334, 0.575], ["Si", 0.6669, 0.6676, 0.5746], ["Si", 0.8342, 0.0013, 0.575], ["Si", 0.6668, 0.1675, 0.5749], ["Si", 0.8333, 0.5005, 0.5749], ["Si", 0.9998, 0.8342, 0.575], ["Si", 0.0004, 0.3344, 0.5755], ["C", 0.1667, 0.5, 0.5604], ["C", 0.3333, 0.8333, 0.5604], ["C", 0.1667, 1.0, 0.5604], ["C", 0.3333, 0.3333, 0.5604], ["C", 0.5, 0.6667, 0.5604], ["C", 0.5, 0.1667, 0.5604], ["C", 0.6667, 0.5, 0.5604], ["C", 0.8333, 0.8333, 0.5604], ["C", 0.6667, 1.0, 0.5604], ["C", 0.8333, 0.3333, 0.5604], ["C", 0.0, 0.6667, 0.5604], ["C", 0.0, 0.1667, 0.5604], ["Si", 0.1667, 0.5, 0.5166], ["Si", 0.3333, 0.8333, 0.5166], ["Si", 0.1667, 1.0, 0.5166], ["Si", 0.3333, 0.3333, 0.5166], ["Si", 0.5, 0.6667, 0.5166], ["Si", 0.5, 0.1667, 0.5166], ["Si", 0.6667, 0.5, 0.5166], ["Si", 0.8333, 0.8333, 0.5166], ["Si", 0.6667, 1.0, 0.5166], ["Si", 0.8333, 0.3333, 0.5166], ["Si", 0.0, 0.6667, 0.5166], ["Si", 0.0, 0.1667, 0.5166], ["C", 0.1667, 0.6667, 0.5021], ["C", 0.3333, 0.0, 0.5021], ["C", 0.1667, 0.1667, 0.5021], ["C", 0.3333, 0.5, 0.5021], ["C", 0.5, 0.8333, 0.5021], ["C", 0.5, 0.3333, 0.5021], ["C", 0.6667, 0.6667, 0.5021], ["C", 0.8333, 0.0, 0.5021], ["C", 0.6667, 0.1667, 0.5021], ["C", 0.8333, 0.5, 0.5021], ["C", 0.0, 0.8333, 0.5021], ["C", 0.0, 0.3333, 0.5021], ["Si", 0.1667, 0.6667, 0.4585], ["Si", 0.3333, 0.0, 0.4585], ["Si", 0.1667, 0.1667, 0.4585], ["Si", 0.3333, 0.5, 0.4585], ["Si", 0.5, 0.8333, 0.4585], ["Si", 0.5, 0.3333, 0.4585], ["Si", 0.6667, 0.6667, 0.4585], ["Si", 0.8333, 0.0, 0.4585], ["Si", 0.6667, 0.1667, 0.4585], ["Si", 0.8333, 0.5, 0.4585], ["Si", 0.0, 0.8333, 0.4585], ["Si", 0.0, 0.3333, 0.4585], ["C", 1.0, 0.5, 0.4441], ["C", 0.1667, 0.8333, 0.4441], ["C", 0.0, 0.0, 0.4441], ["C", 0.1667, 0.3333, 0.4441], ["C", 0.3333, 0.6667, 0.4441], ["C", 0.3333, 0.1667, 0.4441], ["C", 0.5, 0.5, 0.4441], ["C", 0.6667, 0.8333, 0.4441], ["C", 0.5, 1.0, 0.4441], ["C", 0.6667, 0.3333, 0.4441], ["C", 0.8333, 0.6667, 0.4441], ["C", 0.8333, 0.1667, 0.4441], ["Si", 1.0, 0.5, 0.4003], ["Si", 0.1667, 0.8333, 0.4003], ["Si", 0.0, 0.0, 0.4003], ["Si", 0.1667, 0.3333, 0.4003], ["Si", 0.3333, 0.6667, 0.4003], ["Si", 0.3333, 0.1667, 0.4003], ["Si", 0.5, 0.5, 0.4003], ["Si", 0.6667, 0.8333, 0.4003], ["Si", 0.5, 1.0, 0.4003], ["Si", 0.6667, 0.3333, 0.4003], ["Si", 0.8333, 0.6667, 0.4003], ["Si", 0.8333, 0.1667, 0.4003], ["C", 0.1667, 0.6667, 0.3858], ["C", 0.3333, 0.0, 0.3858], ["C", 0.1667, 0.1667, 0.3858], ["C", 0.3333, 0.5, 0.3858], ["C", 0.5, 0.8333, 0.3858], ["C", 0.5, 0.3333, 0.3858], ["C", 0.6667, 0.6667, 0.3858], ["C", 0.8333, 0.0, 0.3858], ["C", 0.6667, 0.1667, 0.3858], ["C", 0.8333, 0.5, 0.3858], ["C", 0.0, 0.8333, 0.3858], ["C", 0.0, 0.3333, 0.3858], ["H", 0.1667, 0.6667, 0.3611], ["H", 0.3333, 0.0, 0.3611], ["H", 0.1667, 0.1667, 0.3611], ["H", 0.3333, 0.5, 0.3611], ["H", 0.5, 0.8333, 0.3611], ["H", 0.5, 0.3333, 0.3611], ["H", 0.6667, 0.6667, 0.3611], ["H", 0.8333, 0.0, 0.3611], ["H", 0.6667, 0.1667, 0.3611], ["H", 0.8333, 0.5, 0.3611], ["H", 0.0, 0.8333, 0.3611], ["H", 0.0, 0.3333, 0.3611], ["Si", 0.0013, 0.4992, 0.9999], ["Si", 0.1718, 0.8371, 0.9989], ["Si", 0.997, 0.9993, 0.9992], ["Si", 0.164, 0.3315, 0.9998], ["Si", 0.3337, 0.6689, 0.9998], ["Si", 0.3331, 0.1671, 0.0002], ["Si", 0.4987, 0.4972, 0.9995], ["Si", 0.6641, 0.8288, 0.9985], ["Si", 0.5015, 0.0012, 0.0001], ["Si", 0.6701, 0.3345, 0.0018], ["Si", 0.8417, 0.6686, 0.9984], ["Si", 0.8319, 0.1634, 0.9993], ["C", 0.1675, 0.6676, 0.0141], ["C", 0.3355, 0.0023, 0.0145], ["C", 0.1648, 0.1657, 0.0141], ["C", 0.3323, 0.4999, 0.0137], ["C", 0.5009, 0.833, 0.0142], ["C", 0.5006, 0.333, 0.0147], ["C", 0.6687, 0.6646, 0.013], ["C", 0.8298, 0.9965, 0.0139], ["C", 0.6686, 0.1666, 0.0147], ["C", 0.8367, 0.5015, 0.0149], ["C", 0.0037, 0.8362, 0.0136], ["C", 0.9984, 0.3306, 0.014], ["Si", 0.1669, 0.667, 0.0579], ["Si", 0.3335, 0.0003, 0.058], ["Si", 0.166, 0.1662, 0.0579], ["Si", 0.3331, 0.5001, 0.0578], ["Si", 0.5003, 0.8332, 0.0579], ["Si", 0.5, 0.3334, 0.0583], ["Si", 0.6672, 0.6665, 0.0574], ["Si", 0.8323, 0.999, 0.0578], ["Si", 0.6672, 0.1665, 0.0582], ["Si", 0.8342, 0.5008, 0.0582], ["Si", 0.0007, 0.8339, 0.0576], ["Si", 0.9996, 0.3326, 0.0579], ["C", 0.1667, 0.5, 0.0726], ["C", 0.3333, 0.8333, 0.0726], ["C", 0.1667, 1.0, 0.0726], ["C", 0.3333, 0.3333, 0.0726], ["C", 0.5, 0.6667, 0.0726], ["C", 0.5, 0.1667, 0.0726], ["C", 0.6667, 0.5, 0.0726], ["C", 0.8333, 0.8333, 0.0726], ["C", 0.6667, 1.0, 0.0726], ["C", 0.8333, 0.3333, 0.0726], ["C", 0.0, 0.6667, 0.0726], ["C", 0.0, 0.1667, 0.0726], ["Si", 0.1667, 0.5, 0.1163], ["Si", 0.3333, 0.8333, 0.1163], ["Si", 0.1667, 1.0, 0.1163], ["Si", 0.3333, 0.3333, 0.1163], ["Si", 0.5, 0.6667, 0.1163], ["Si", 0.5, 0.1667, 0.1163], ["Si", 0.6667, 0.5, 0.1163], ["Si", 0.8333, 0.8333, 0.1163], ["Si", 0.6667, 1.0, 0.1163], ["Si", 0.8333, 0.3333, 0.1163], ["Si", 0.0, 0.6667, 0.1163], ["Si", 0.0, 0.1667, 0.1163], ["C", 0.1667, 0.6667, 0.1309], ["C", 0.3333, 0.0, 0.1309], ["C", 0.1667, 0.1667, 0.1309], ["C", 0.3333, 0.5, 0.1309], ["C", 0.5, 0.8333, 0.1309], ["C", 0.5, 0.3333, 0.1309], ["C", 0.6667, 0.6667, 0.1309], ["C", 0.8333, 0.0, 0.1309], ["C", 0.6667, 0.1667, 0.1309], ["C", 0.8333, 0.5, 0.1309], ["C", 0.0, 0.8333, 0.1309], ["C", 0.0, 0.3333, 0.1309], ["Si", 0.1667, 0.6667, 0.1745], ["Si", 0.3333, 0.0, 0.1745], ["Si", 0.1667, 0.1667, 0.1745], ["Si", 0.3333, 0.5, 0.1745], ["Si", 0.5, 0.8333, 0.1745], ["Si", 0.5, 0.3333, 0.1745], ["Si", 0.6667, 0.6667, 0.1745], ["Si", 0.8333, 0.0, 0.1745], ["Si", 0.6667, 0.1667, 0.1745], ["Si", 0.8333, 0.5, 0.1745], ["Si", 0.0, 0.8333, 0.1745], ["Si", 0.0, 0.3333, 0.1745], ["C", 1.0, 0.5, 0.1889], ["C", 0.1667, 0.8333, 0.1889], ["C", 0.0, 0.0, 0.1889], ["C", 0.1667, 0.3333, 0.1889], ["C", 0.3333, 0.6667, 0.1889], ["C", 0.3333, 0.1667, 0.1889], ["C", 0.5, 0.5, 0.1889], ["C", 0.6667, 0.8333, 0.1889], ["C", 0.5, 1.0, 0.1889], ["C", 0.6667, 0.3333, 0.1889], ["C", 0.8333, 0.6667, 0.1889], ["C", 0.8333, 0.1667, 0.1889], ["Si", 1.0, 0.5, 0.2326], ["Si", 0.1667, 0.8333, 0.2326], ["Si", 0.0, 0.0, 0.2326], ["Si", 0.1667, 0.3333, 0.2326], ["Si", 0.3333, 0.6667, 0.2326], ["Si", 0.3333, 0.1667, 0.2326], ["Si", 0.5, 0.5, 0.2326], ["Si", 0.6667, 0.8333, 0.2326], ["Si", 0.5, 1.0, 0.2326], ["Si", 0.6667, 0.3333, 0.2326], ["Si", 0.8333, 0.6667, 0.2326], ["Si", 0.8333, 0.1667, 0.2326], ["C", 0.1667, 0.6667, 0.2472], ["C", 0.3333, 0.0, 0.2472], ["C", 0.1667, 0.1667, 0.2472], ["C", 0.3333, 0.5, 0.2472], ["C", 0.5, 0.8333, 0.2472], ["C", 0.5, 0.3333, 0.2472], ["C", 0.6667, 0.6667, 0.2472], ["C", 0.8333, 0.0, 0.2472], ["C", 0.6667, 0.1667, 0.2472], ["C", 0.8333, 0.5, 0.2472], ["C", 0.0, 0.8333, 0.2472], ["C", 0.0, 0.3333, 0.2472], ["H", 0.1667, 0.6667, 0.2719], ["H", 0.3333, 0.0, 0.2719], ["H", 0.1667, 0.1667, 0.2719], ["H", 0.3333, 0.5, 0.2719], ["H", 0.5, 0.8333, 0.2719], ["H", 0.5, 0.3333, 0.2719], ["H", 0.6667, 0.6667, 0.2719], ["H", 0.8333, 0.0, 0.2719], ["H", 0.6667, 0.1667, 0.2719], ["H", 0.8333, 0.5, 0.2719], ["H", 0.0, 0.8333, 0.2719], ["H", 0.0, 0.3333, 0.2719], ["Zr", 0.0908, 0.4712, 0.9226], ["Zr", 0.0574, 0.0132, 0.8751], ["O", 0.6621, 0.3411, 0.6708], ["O", 0.0881, 0.1812, 0.7836], ["Zr", 0.6564, 0.1761, 0.9304], ["O", 0.501, 0.5234, 0.6697], ["O", 0.5981, 0.6192, 0.9072], ["O", 0.3828, 0.263, 0.7946], ["Ti", 0.5797, 0.3989, 0.8139], ["Zr", 0.159, 0.698, 0.7021], ["Zr", 0.4228, 0.1648, 0.8791], ["O", 0.4546, 0.9214, 0.8387], ["Zr", 0.8241, 0.8301, 0.7028], ["Ti", 0.2707, 0.3868, 0.8744], ["Ti", 0.5229, 0.5309, 0.7495], ["N", 0.5987, 0.3202, 0.907], ["N", 0.1584, 0.5105, 0.7213], ["O", 0.1215, 0.2234, 0.8456], ["Zr", 0.4839, 0.675, 0.8146], ["O", 0.3057, 0.4825, 0.9151], ["O", 0.3063, 0.4794, 0.7871], ["O", 0.6519, 0.8141, 0.9597], ["N", 0.6431, 0.8918, 0.7928], ["N", 0.7337, 0.0743, 0.8503], ["Ti", 0.7045, 0.2595, 0.7534], ["O", 0.3923, 0.4611, 0.8413], ["N", 0.4652, 0.017, 0.9005], ["N", 0.8701, 0.3379, 0.9026], ["O", 0.7067, 0.0252, 0.9107], ["N", 0.501, 0.003, 0.9606], ["O", 0.676, 0.3374, 0.9639], ["O", 0.2391, 0.0095, 0.8501], ["Ti", 0.5694, 0.9357, 0.8776], ["O", 0.9903, 0.5115, 0.6725], ["O", 0.9931, 0.1473, 0.9017], ["O", 0.7888, 0.1704, 0.7799], ["N", 0.8338, 0.1761, 0.6737], ["N", 0.8614, 0.6667, 0.9591], ["O", 0.1364, 0.6678, 0.912], ["Ti", 0.6414, 0.0456, 0.8124], ["O", 0.5899, 0.0811, 0.7252], ["Zr", 0.5189, 0.8782, 0.753], ["Ti", 0.4683, 0.1634, 0.7007], ["Ti", 0.2315, 0.2992, 0.8066], ["N", 0.6041, 0.5959, 0.7917], ["N", 0.5682, 0.2758, 0.8449], ["O", 0.8978, 0.8823, 0.7825], ["Zr", 0.34, 0.5128, 0.6969], ["N", 0.918, 0.6621, 0.7901], ["O", 0.5082, 0.0186, 0.6711], ["O", 0.0999, 0.9088, 0.9053], ["Zr", 0.681, 0.5106, 0.9359], ["O", 0.5008, 0.0568, 0.7807], ["N", 0.4575, 0.654, 0.7388], ["Ti", 0.0358, 0.7515, 0.9315], ["O", 0.129, 0.4383, 0.874], ["O", 0.901, 0.8472, 0.8463], ["O", 0.3526, 0.3719, 0.7275], ["Ti", 0.265, 0.8805, 0.8255], ["O", 0.7244, 0.5658, 0.8419], ["Ti", 0.9951, 0.3341, 0.7038], ["Zr", 0.1763, 0.1552, 0.706], ["O", 0.6885, 0.3703, 0.7861], ["O", 0.4557, 0.7755, 0.9074], ["O", 0.0079, 0.1988, 0.7272], ["O", 0.8902, 0.3982, 0.839], ["N", 0.8532, 0.3679, 0.7275], ["O", 0.827, 0.6714, 0.671], ["Zr", 0.8811, 0.0499, 0.7633], ["O", 0.8417, 0.8792, 0.9018], ["N", 0.3381, 0.1761, 0.6732], ["N", 0.1893, 0.8425, 0.9594], ["N", 0.7269, 0.9346, 0.7275], ["O", 0.3202, 0.6737, 0.6707], ["O", 0.327, 0.1834, 0.9625], ["Ti", 0.7429, 0.725, 0.8763], ["O", 0.0083, 0.4921, 0.9625], ["N", 0.1958, 0.9185, 0.7863], ["O", 0.9985, 0.9968, 0.6725], ["Ti", 0.312, 0.3183, 0.9388], ["N", 0.2832, 0.2355, 0.8966], ["Zr", 0.7794, 0.4928, 0.705], ["O", 0.6026, 0.7594, 0.8552], ["Ti", 0.8611, 0.0218, 0.9317], ["O", 0.9889, 0.6954, 0.7256], ["N", 0.4883, 0.4879, 0.959], ["O", 0.9763, 0.0021, 0.9614], ["Ti", 0.3613, 0.8676, 0.9351], ["O", 0.3607, 0.7438, 0.7904], ["Ti", 0.3501, 0.0915, 0.7712], ["Zr", 0.9257, 0.25, 0.8669], ["O", 0.3009, 0.786, 0.7368], ["O", 0.1718, 0.8365, 0.6696], ["Ti", 0.4914, 0.6651, 0.9349], ["O", 0.074, 0.5096, 0.7828], ["N", 0.1613, 0.3292, 0.6752], ["O", 0.8295, 0.6123, 0.8975], ["O", 0.1306, 0.7012, 0.8353], ["Ti", 0.2482, 0.5892, 0.7604], ["Ti", 0.9888, 0.5529, 0.8118], ["Ti", 0.6803, 0.0251, 0.6924], ["O", 0.3431, 0.6799, 0.9611], ["Ti", 0.023, 0.8213, 0.7621], ["O", 0.8239, 0.1522, 0.9608], ["Ti", 0.805, 0.7231, 0.8091], ["Zr", 0.7562, 0.4202, 0.8728], ["N", 0.3133, 0.0896, 0.7297], ["O", 0.5907, 0.3313, 0.7278], ["O", 0.163, 0.3286, 0.9611], ["O", 0.0004, 0.9534, 0.7308], ["O", 0.6804, 0.8565, 0.6703], ["O", 0.7015, 0.6257, 0.7257]]}, "structure_after_r2scan": {"lattice_angstrom": [[9.228, 5.328, 0.0], [-9.228, 5.328, 0.0], [0.0, 0.0, 43.296]], "sites_fractional": [["Si", 0.9974, 0.502, 0.6339], ["Si", 0.1672, 0.8357, 0.6326], ["Si", 0.0001, 0.0004, 0.6337], ["Si", 0.1647, 0.3313, 0.6349], ["Si", 0.3307, 0.6683, 0.6326], ["Si", 0.3339, 0.1695, 0.6336], ["Si", 0.5008, 0.504, 0.6326], ["Si", 0.6682, 0.8366, 0.6314], ["Si", 0.4991, 0.0037, 0.6324], ["Si", 0.6645, 0.3344, 0.6327], ["Si", 0.8328, 0.6679, 0.6325], ["Si", 0.834, 0.1697, 0.6336], ["C", 0.1644, 0.6672, 0.6185], ["C", 0.3333, 0.0024, 0.6184], ["C", 0.1658, 0.1669, 0.6192], ["C", 0.3312, 0.5006, 0.619], ["C", 0.4993, 0.8353, 0.6189], ["C", 0.4998, 0.3361, 0.6185], ["C", 0.6677, 0.6697, 0.6181], ["C", 0.8352, 0.0033, 0.6184], ["C", 0.6669, 0.1689, 0.6184], ["C", 0.832, 0.5009, 0.6188], ["C", 0.9996, 0.8345, 0.6187], ["C", 0.0005, 0.3364, 0.6196], ["Si", 0.1658, 0.6661, 0.5749], ["Si", 0.3334, 0.0006, 0.5749], ["Si", 0.1664, 0.1667, 0.5753], ["Si", 0.3323, 0.4995, 0.5752], ["Si", 0.4996, 0.8335, 0.5749], ["Si", 0.4997, 0.3336, 0.575], ["Si", 0.6669, 0.6671, 0.5746], ["Si", 0.8342, 0.0009, 0.5749], ["Si", 0.6668, 0.1671, 0.5749], ["Si", 0.8332, 0.5, 0.5749], ["Si", 0.9999, 0.8336, 0.575], ["Si", 0.0003, 0.3339, 0.5754], ["C", 0.1667, 0.5, 0.5604], ["C", 0.3333, 0.8333, 0.5604], ["C", 0.1667, 1.0, 0.5604], ["C", 0.3333, 0.3333, 0.5604], ["C", 0.5, 0.6667, 0.5604], ["C", 0.5, 0.1667, 0.5604], ["C", 0.6667, 0.5, 0.5604], ["C", 0.8333, 0.8333, 0.5604], ["C", 0.6667, 1.0, 0.5604], ["C", 0.8333, 0.3333, 0.5604], ["C", 0.0, 0.6667, 0.5604], ["C", 0.0, 0.1667, 0.5604], ["Si", 0.1667, 0.5, 0.5166], ["Si", 0.3333, 0.8333, 0.5166], ["Si", 0.1667, 1.0, 0.5166], ["Si", 0.3333, 0.3333, 0.5166], ["Si", 0.5, 0.6667, 0.5166], ["Si", 0.5, 0.1667, 0.5166], ["Si", 0.6667, 0.5, 0.5166], ["Si", 0.8333, 0.8333, 0.5166], ["Si", 0.6667, 1.0, 0.5166], ["Si", 0.8333, 0.3333, 0.5166], ["Si", 0.0, 0.6667, 0.5166], ["Si", 0.0, 0.1667, 0.5166], ["C", 0.1667, 0.6667, 0.5021], ["C", 0.3333, 0.0, 0.5021], ["C", 0.1667, 0.1667, 0.5021], ["C", 0.3333, 0.5, 0.5021], ["C", 0.5, 0.8333, 0.5021], ["C", 0.5, 0.3333, 0.5021], ["C", 0.6667, 0.6667, 0.5021], ["C", 0.8333, 0.0, 0.5021], ["C", 0.6667, 0.1667, 0.5021], ["C", 0.8333, 0.5, 0.5021], ["C", 0.0, 0.8333, 0.5021], ["C", 0.0, 0.3333, 0.5021], ["Si", 0.1667, 0.6667, 0.4585], ["Si", 0.3333, 0.0, 0.4585], ["Si", 0.1667, 0.1667, 0.4585], ["Si", 0.3333, 0.5, 0.4585], ["Si", 0.5, 0.8333, 0.4585], ["Si", 0.5, 0.3333, 0.4585], ["Si", 0.6667, 0.6667, 0.4585], ["Si", 0.8333, 0.0, 0.4585], ["Si", 0.6667, 0.1667, 0.4585], ["Si", 0.8333, 0.5, 0.4585], ["Si", 0.0, 0.8333, 0.4585], ["Si", 0.0, 0.3333, 0.4585], ["C", 1.0, 0.5, 0.4441], ["C", 0.1667, 0.8333, 0.4441], ["C", 0.0, 0.0, 0.4441], ["C", 0.1667, 0.3333, 0.4441], ["C", 0.3333, 0.6667, 0.4441], ["C", 0.3333, 0.1667, 0.4441], ["C", 0.5, 0.5, 0.4441], ["C", 0.6667, 0.8333, 0.4441], ["C", 0.5, 1.0, 0.4441], ["C", 0.6667, 0.3333, 0.4441], ["C", 0.8333, 0.6667, 0.4441], ["C", 0.8333, 0.1667, 0.4441], ["Si", 1.0, 0.5, 0.4003], ["Si", 0.1667, 0.8333, 0.4003], ["Si", 0.0, 0.0, 0.4003], ["Si", 0.1667, 0.3333, 0.4003], ["Si", 0.3333, 0.6667, 0.4003], ["Si", 0.3333, 0.1667, 0.4003], ["Si", 0.5, 0.5, 0.4003], ["Si", 0.6667, 0.8333, 0.4003], ["Si", 0.5, 1.0, 0.4003], ["Si", 0.6667, 0.3333, 0.4003], ["Si", 0.8333, 0.6667, 0.4003], ["Si", 0.8333, 0.1667, 0.4003], ["C", 0.1667, 0.6667, 0.3858], ["C", 0.3333, 0.0, 0.3858], ["C", 0.1667, 0.1667, 0.3858], ["C", 0.3333, 0.5, 0.3858], ["C", 0.5, 0.8333, 0.3858], ["C", 0.5, 0.3333, 0.3858], ["C", 0.6667, 0.6667, 0.3858], ["C", 0.8333, 0.0, 0.3858], ["C", 0.6667, 0.1667, 0.3858], ["C", 0.8333, 0.5, 0.3858], ["C", 0.0, 0.8333, 0.3858], ["C", 0.0, 0.3333, 0.3858], ["H", 0.1667, 0.6667, 0.3611], ["H", 0.3333, 0.0, 0.3611], ["H", 0.1667, 0.1667, 0.3611], ["H", 0.3333, 0.5, 0.3611], ["H", 0.5, 0.8333, 0.3611], ["H", 0.5, 0.3333, 0.3611], ["H", 0.6667, 0.6667, 0.3611], ["H", 0.8333, 0.0, 0.3611], ["H", 0.6667, 0.1667, 0.3611], ["H", 0.8333, 0.5, 0.3611], ["H", 0.0, 0.8333, 0.3611], ["H", 0.0, 0.3333, 0.3611], ["Si", 0.0004, 0.4975, 0.0], ["Si", 0.1713, 0.8344, 0.9993], ["Si", 0.9965, 0.9974, 0.9997], ["Si", 0.1635, 0.3301, 1.0], ["Si", 0.3335, 0.6662, 0.0], ["Si", 0.3323, 0.1655, 0.0007], ["Si", 0.4985, 0.495, 0.9998], ["Si", 0.6643, 0.8275, 0.9985], ["Si", 0.5003, 0.9983, 0.0004], ["Si", 0.6691, 0.3318, 0.0021], ["Si", 0.8406, 0.666, 0.9985], ["Si", 0.8309, 0.1606, 0.9994], ["C", 0.1673, 0.6653, 0.0143], ["C", 0.3347, 0.0005, 0.0146], ["C", 0.1641, 0.1643, 0.0143], ["C", 0.332, 0.4979, 0.0138], ["C", 0.5006, 0.8307, 0.0143], ["C", 0.5003, 0.331, 0.015], ["C", 0.6683, 0.6634, 0.013], ["C", 0.8296, 0.9948, 0.0141], ["C", 0.6678, 0.1643, 0.0148], ["C", 0.8357, 0.4992, 0.015], ["C", 0.0032, 0.8343, 0.0137], ["C", 0.9977, 0.329, 0.0139], ["Si", 0.1668, 0.6665, 0.0579], ["Si", 0.3334, 0.0001, 0.0581], ["Si", 0.1657, 0.166, 0.058], ["Si", 0.333, 0.4997, 0.0579], ["Si", 0.5003, 0.8328, 0.058], ["Si", 0.4999, 0.3331, 0.0584], ["Si", 0.6671, 0.6661, 0.0574], ["Si", 0.8321, 0.9987, 0.0579], ["Si", 0.667, 0.166, 0.0583], ["Si", 0.834, 0.5003, 0.0582], ["Si", 0.0006, 0.8335, 0.0576], ["Si", 0.9993, 0.3322, 0.0579], ["C", 0.1667, 0.5, 0.0726], ["C", 0.3333, 0.8333, 0.0726], ["C", 0.1667, 1.0, 0.0726], ["C", 0.3333, 0.3333, 0.0726], ["C", 0.5, 0.6667, 0.0726], ["C", 0.5, 0.1667, 0.0726], ["C", 0.6667, 0.5, 0.0726], ["C", 0.8333, 0.8333, 0.0726], ["C", 0.6667, 1.0, 0.0726], ["C", 0.8333, 0.3333, 0.0726], ["C", 0.0, 0.6667, 0.0726], ["C", 0.0, 0.1667, 0.0726], ["Si", 0.1667, 0.5, 0.1163], ["Si", 0.3333, 0.8333, 0.1163], ["Si", 0.1667, 1.0, 0.1163], ["Si", 0.3333, 0.3333, 0.1163], ["Si", 0.5, 0.6667, 0.1163], ["Si", 0.5, 0.1667, 0.1163], ["Si", 0.6667, 0.5, 0.1163], ["Si", 0.8333, 0.8333, 0.1163], ["Si", 0.6667, 1.0, 0.1163], ["Si", 0.8333, 0.3333, 0.1163], ["Si", 0.0, 0.6667, 0.1163], ["Si", 0.0, 0.1667, 0.1163], ["C", 0.1667, 0.6667, 0.1309], ["C", 0.3333, 0.0, 0.1309], ["C", 0.1667, 0.1667, 0.1309], ["C", 0.3333, 0.5, 0.1309], ["C", 0.5, 0.8333, 0.1309], ["C", 0.5, 0.3333, 0.1309], ["C", 0.6667, 0.6667, 0.1309], ["C", 0.8333, 0.0, 0.1309], ["C", 0.6667, 0.1667, 0.1309], ["C", 0.8333, 0.5, 0.1309], ["C", 0.0, 0.8333, 0.1309], ["C", 0.0, 0.3333, 0.1309], ["Si", 0.1667, 0.6667, 0.1745], ["Si", 0.3333, 0.0, 0.1745], ["Si", 0.1667, 0.1667, 0.1745], ["Si", 0.3333, 0.5, 0.1745], ["Si", 0.5, 0.8333, 0.1745], ["Si", 0.5, 0.3333, 0.1745], ["Si", 0.6667, 0.6667, 0.1745], ["Si", 0.8333, 0.0, 0.1745], ["Si", 0.6667, 0.1667, 0.1745], ["Si", 0.8333, 0.5, 0.1745], ["Si", 0.0, 0.8333, 0.1745], ["Si", 0.0, 0.3333, 0.1745], ["C", 1.0, 0.5, 0.1889], ["C", 0.1667, 0.8333, 0.1889], ["C", 0.0, 0.0, 0.1889], ["C", 0.1667, 0.3333, 0.1889], ["C", 0.3333, 0.6667, 0.1889], ["C", 0.3333, 0.1667, 0.1889], ["C", 0.5, 0.5, 0.1889], ["C", 0.6667, 0.8333, 0.1889], ["C", 0.5, 1.0, 0.1889], ["C", 0.6667, 0.3333, 0.1889], ["C", 0.8333, 0.6667, 0.1889], ["C", 0.8333, 0.1667, 0.1889], ["Si", 1.0, 0.5, 0.2326], ["Si", 0.1667, 0.8333, 0.2326], ["Si", 0.0, 0.0, 0.2326], ["Si", 0.1667, 0.3333, 0.2326], ["Si", 0.3333, 0.6667, 0.2326], ["Si", 0.3333, 0.1667, 0.2326], ["Si", 0.5, 0.5, 0.2326], ["Si", 0.6667, 0.8333, 0.2326], ["Si", 0.5, 1.0, 0.2326], ["Si", 0.6667, 0.3333, 0.2326], ["Si", 0.8333, 0.6667, 0.2326], ["Si", 0.8333, 0.1667, 0.2326], ["C", 0.1667, 0.6667, 0.2472], ["C", 0.3333, 0.0, 0.2472], ["C", 0.1667, 0.1667, 0.2472], ["C", 0.3333, 0.5, 0.2472], ["C", 0.5, 0.8333, 0.2472], ["C", 0.5, 0.3333, 0.2472], ["C", 0.6667, 0.6667, 0.2472], ["C", 0.8333, 0.0, 0.2472], ["C", 0.6667, 0.1667, 0.2472], ["C", 0.8333, 0.5, 0.2472], ["C", 0.0, 0.8333, 0.2472], ["C", 0.0, 0.3333, 0.2472], ["H", 0.1667, 0.6667, 0.2719], ["H", 0.3333, 0.0, 0.2719], ["H", 0.1667, 0.1667, 0.2719], ["H", 0.3333, 0.5, 0.2719], ["H", 0.5, 0.8333, 0.2719], ["H", 0.5, 0.3333, 0.2719], ["H", 0.6667, 0.6667, 0.2719], ["H", 0.8333, 0.0, 0.2719], ["H", 0.6667, 0.1667, 0.2719], ["H", 0.8333, 0.5, 0.2719], ["H", 0.0, 0.8333, 0.2719], ["H", 0.0, 0.3333, 0.2719], ["Zr", 0.0936, 0.4645, 0.9238], ["Zr", 0.0522, 0.9954, 0.8754], ["O", 0.6607, 0.3346, 0.6709], ["O", 0.0861, 0.1583, 0.7838], ["Zr", 0.6556, 0.1712, 0.9311], ["O", 0.502, 0.5177, 0.6699], ["O", 0.5978, 0.6112, 0.9075], ["O", 0.3801, 0.2456, 0.7951], ["Ti", 0.5776, 0.3821, 0.8133], ["Zr", 0.1634, 0.6914, 0.7014], ["Zr", 0.421, 0.1583, 0.8797], ["O", 0.4489, 0.9089, 0.8392], ["Zr", 0.8249, 0.8249, 0.7015], ["Ti", 0.264, 0.3719, 0.8746], ["Ti", 0.5301, 0.517, 0.7478], ["N", 0.5959, 0.3112, 0.9073], ["N", 0.1588, 0.5008, 0.7213], ["O", 0.1243, 0.2047, 0.8463], ["Zr", 0.4789, 0.6524, 0.8132], ["O", 0.3094, 0.4807, 0.9147], ["O", 0.2958, 0.4576, 0.7874], ["O", 0.6552, 0.8144, 0.9594], ["N", 0.6381, 0.8749, 0.7927], ["N", 0.7253, 0.0614, 0.8494], ["Ti", 0.7071, 0.2499, 0.7528], ["O", 0.3836, 0.4477, 0.8413], ["N", 0.4634, 0.0097, 0.9011], ["N", 0.865, 0.333, 0.9053], ["O", 0.7193, 0.0368, 0.908], ["N", 0.4993, 0.9954, 0.9609], ["O", 0.6743, 0.333, 0.9642], ["O", 0.2346, 0.9929, 0.8513], ["Ti", 0.5631, 0.9315, 0.8769], ["O", 0.9891, 0.5056, 0.6727], ["O", 0.9949, 0.1309, 0.9037], ["O", 0.7855, 0.1531, 0.7788], ["N", 0.8326, 0.1691, 0.6738], ["N", 0.8594, 0.6624, 0.9591], ["O", 0.1432, 0.6611, 0.9127], ["Ti", 0.638, 0.0308, 0.8109], ["O", 0.5909, 0.075, 0.7251], ["Zr", 0.5162, 0.8619, 0.7521], ["Ti", 0.4711, 0.1594, 0.7001], ["Ti", 0.2265, 0.2792, 0.8071], ["N", 0.5998, 0.5739, 0.7908], ["N", 0.5648, 0.2639, 0.8454], ["O", 0.8904, 0.8619, 0.7817], ["Zr", 0.3396, 0.5028, 0.6968], ["N", 0.9163, 0.6463, 0.791], ["O", 0.5082, 0.0139, 0.6709], ["O", 0.0923, 0.8936, 0.9065], ["Zr", 0.6806, 0.503, 0.9359], ["O", 0.4959, 0.0401, 0.7806], ["N", 0.4588, 0.6381, 0.7395], ["Ti", 0.0357, 0.7385, 0.9329], ["O", 0.1125, 0.4084, 0.8767], ["O", 0.901, 0.8303, 0.8465], ["O", 0.3513, 0.3586, 0.7264], ["Ti", 0.2592, 0.8652, 0.826], ["O", 0.7203, 0.5506, 0.8417], ["Ti", 0.9981, 0.3242, 0.7037], ["Zr", 0.1755, 0.1448, 0.706], ["O", 0.6894, 0.353, 0.787], ["O", 0.4659, 0.7763, 0.9074], ["O", 0.01, 0.1896, 0.7272], ["O", 0.8888, 0.383, 0.8409], ["N", 0.8555, 0.3589, 0.7272], ["O", 0.8281, 0.666, 0.6708], ["Zr", 0.8813, 0.0352, 0.7629], ["O", 0.834, 0.8673, 0.9013], ["N", 0.3383, 0.1697, 0.6733], ["N", 0.1902, 0.8367, 0.9598], ["N", 0.7265, 0.9265, 0.7268], ["O", 0.3209, 0.6667, 0.6709], ["O", 0.3258, 0.1812, 0.963], ["Ti", 0.7382, 0.7115, 0.8755], ["O", 0.0072, 0.494, 0.9626], ["N", 0.1923, 0.9044, 0.7864], ["O", 0.9972, 0.992, 0.6722], ["Ti", 0.312, 0.3151, 0.9392], ["N", 0.2839, 0.2297, 0.8979], ["Zr", 0.785, 0.4869, 0.7044], ["O", 0.6021, 0.7379, 0.853], ["Ti", 0.8542, 0.0052, 0.9325], ["O", 0.9925, 0.6818, 0.7262], ["N", 0.4897, 0.4855, 0.9593], ["O", 0.9751, 0.9971, 0.9618], ["Ti", 0.362, 0.8609, 0.9353], ["O", 0.3567, 0.726, 0.7899], ["Ti", 0.3475, 0.0762, 0.7711], ["Zr", 0.9064, 0.2221, 0.8726], ["O", 0.3053, 0.7776, 0.7359], ["O", 0.1709, 0.8319, 0.6701], ["Ti", 0.4915, 0.6575, 0.9347], ["O", 0.0697, 0.493, 0.7834], ["N", 0.16, 0.322, 0.6752], ["O", 0.8263, 0.6003, 0.8973], ["O", 0.1304, 0.6832, 0.8358], ["Ti", 0.2429, 0.57, 0.7611], ["Ti", 0.9851, 0.5346, 0.8129], ["Ti", 0.6788, 0.0182, 0.6921], ["O", 0.3447, 0.6753, 0.9612], ["Ti", 0.0196, 0.8038, 0.7622], ["O", 0.8197, 0.1437, 0.961], ["Ti", 0.8024, 0.7072, 0.8092], ["Zr", 0.7543, 0.4102, 0.8728], ["N", 0.3166, 0.0816, 0.7295], ["O", 0.5956, 0.329, 0.7283], ["O", 0.163, 0.3292, 0.9611], ["O", 0.9994, 0.9413, 0.7307], ["O", 0.6787, 0.8511, 0.6699], ["O", 0.709, 0.6206, 0.7255]]}, "definitions": "The barrier for holes is the channel's valence edge less the insulator's, and that for electrons is the insulator's conduction edge less the channel's. By our own rule, the glass's valence edge passes over one filled level for every 20 anions, which in oxides usually puts it 0.2 to 0.7 eV under the highest, and with nitrogen can put it further. Its conduction edge passes over up to as many empty levels that are spread over fewer than ten atoms.", "run_times": ["r²SCAN and HSE06 on the channel's crystal (8 atoms): 8 s on 16 vCPUs (Intel Xeon).", "melt, quench and vibrations of the glass with PET-MAD, 6 runs (104 atoms): 2,032 to 2,480 s each on 4 vCPUs (AMD EPYC).", "r²SCAN relaxation of the glass in the DFT code, 6 runs (104 atoms): 217 to 695 s each on 16 vCPUs (Intel Xeon).", "levels of the glass in the DFT code, once with HSE06 and twice with dielectric-dependent PBE0, 6 runs (104 atoms): 443 to 701 s each on 16 vCPUs (Intel Xeon).", "melt and quench of the insulator on the channel with PET-MAD, 10 runs (280 atoms): 1,261 to 2,161 s each on 16 vCPUs (AMD EPYC).", "r²SCAN relaxation of the stack in the DFT code, 10 runs (376 atoms): 255 to 685 s each on 16 vCPUs (Intel Xeon)."]}